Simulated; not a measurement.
{"material": "amorphous Ti₆₂Nb₂₄La₁₄ oxide", "nominal_atomic_percent": {"La": 4.59, "Nb": 7.87, "O": 67.21, "Ti": 20.33}, "how_its_cells_were_made": "The learned potential PET-MAD-S 1.6 cooled 6 melts of about 99 atoms (starting temperature 3000 to 4000 K) at 67 to 88 K/ps, with its pressure corrected to DFT's, to 45% of their starting temperature, and then to 300 K in a few ps. VASP, in r²SCAN+rVV10 without spin, then relaxed each glass's atoms and volume at 0 K. Springs kept the hot anions from pairing. So fast a quench leaves more disorder than a real glass has, and the composition may really crystallise or unmix.", "cell": "Number 2 of 6. One cell's values scatter about the glass's.", "atoms_in_the_cell": {"La": 5, "Nb": 7, "O": 65, "Ti": 20}, "structure": {"method": "A learned potential's quench, last relaxed in r²SCAN+rVV10 by our DFT code.", "cubic_cell_side_angstrom": 10.567, "positions_angstrom": {"La": [[8.6, 6.91, 6.99], [5.68, 9.44, 9.49], [8.88, 1.95, 3.51], [2.37, 1.32, 3.98], [10.44, 5.7, 3.14]], "Nb": [[10.37, 9.26, 4.66], [0.64, 3.62, 5.76], [9.83, 7.46, 10.34], [9.39, 0.16, 10.06], [1.65, 8.77, 9.11], [7.12, 9.44, 4.79], [7.63, 3.11, 0.21]], "O": [[10.0, 0.99, 8.32], [1.57, 1.89, 6.25], [10.14, 8.79, 8.94], [0.09, 6.11, 8.28], [9.12, 6.97, 1.56], [0.05, 0.53, 4.25], [2.71, 5.47, 9.34], [8.49, 6.34, 9.7], [4.92, 9.43, 1.33], [1.94, 4.78, 6.96], [6.15, 1.93, 10.33], [9.08, 1.69, 0.57], [6.46, 8.65, 3.14], [6.47, 4.7, 10.49], [8.35, 3.34, 9.07], [6.61, 7.5, 5.43], [5.27, 2.79, 5.58], [7.04, 5.04, 6.43], [6.06, 9.8, 6.33], [8.7, 9.28, 5.84], [3.91, 0.53, 5.68], [3.71, 7.16, 2.81], [2.07, 6.47, 4.68], [0.98, 10.55, 10.27], [7.21, 3.91, 4.0], [4.74, 6.03, 7.68], [10.4, 5.34, 5.7], [6.38, 6.14, 2.44], [8.51, 6.38, 4.29], [2.13, 4.88, 2.26], [3.89, 8.32, 5.24], [4.07, 0.91, 0.24], [0.2, 3.28, 7.83], [1.79, 9.57, 5.09], [7.23, 10.46, 1.28], [8.78, 9.55, 3.43], [7.29, 1.66, 7.17], [2.51, 2.31, 9.02], [3.06, 9.2, 10.19], [2.05, 1.88, 1.58], [0.79, 4.07, 10.53], [3.96, 3.73, 0.15], [0.07, 7.85, 6.02], [4.86, 5.49, 5.04], [2.12, 7.7, 7.62], [4.98, 3.7, 8.33], [4.7, 6.79, 0.12], [1.89, 10.28, 7.77], [0.16, 3.39, 3.85], [8.5, 4.4, 1.41], [4.54, 3.92, 2.98], [6.8, 2.29, 2.09], [7.87, 10.33, 9.23], [6.88, 0.8, 4.55], [1.11, 7.36, 10.47], [9.4, 2.68, 5.85], [0.59, 8.1, 3.38], [6.93, 7.86, 0.64], [6.63, 7.81, 8.05], [9.48, 9.22, 0.73], [2.46, 3.81, 4.72], [2.46, 9.82, 2.49], [4.25, 8.85, 7.76], [4.89, 0.97, 8.11], [4.69, 1.25, 2.98]], "Ti": [[3.2, 9.64, 6.4], [5.32, 7.62, 6.84], [8.87, 2.35, 7.58], [5.72, 2.8, 3.65], [4.44, 5.32, 9.58], [1.29, 1.5, 7.99], [1.1, 4.71, 8.78], [4.42, 2.26, 9.34], [5.15, 7.68, 1.71], [2.58, 8.22, 3.83], [2.48, 0.07, 0.87], [5.72, 1.09, 6.41], [5.37, 4.53, 6.6], [2.26, 3.63, 0.92], [1.31, 6.5, 6.46], [7.9, 8.93, 1.87], [5.58, 0.85, 1.45], [3.33, 5.08, 3.81], [7.47, 5.94, 0.86], [6.87, 5.74, 4.27]]}}, "density": {"method": "The volume that VASP's r²SCAN+rVV10 gave after the learned potential's quench.", "known_error": "It was 4% from the measured density (root mean square) in 45 oxide glasses and dense films.", "g_per_cm3": 4.7}, "thermal_conductivity": {"method": "Calculated by the harmonic theory of Allen and Feldman, in r²SCAN+rVV10 without spin, by our plane-wave PAW DFT code. That relaxed the cell's atoms again at its volume, to 0.003 eV/Å, and found its force constants by perturbation theory, at 500 eV and Γ. They were interpolated to 4×4×4 wavevectors, with the long-ranged forces of the Born charges. A mode's diffusivity sums its couplings to the others by the heat flux, and we gave that sum's delta function a Gaussian's standard deviation of 1.2 meV, which is four spacings of the lower half of the modes. The modes have Bose–Einstein statistics, and the structure is frozen at every temperature. Anharmonicity, the long free paths of sound waves, any electrons' heat and a film's interfaces are left out.", "known_error": "It usually reads low, and it failed its check on films. For about 55 bulk oxide glasses at room temperature, it gave a median 0.8 of the measured value, and 0.65 to 1.1 for eight in ten. About a quarter of those were measured as diffusivities, which we multiplied by our own heat capacities. For 19 oxide and nitride films the median was 0.8 too, but that range was 0.5 to 1.6, and it predicted the changes between one laboratory's films no better than assuming none. In–Zn and In–Ga–Zn oxides read 0.45 to 0.75, and no oxide of Hf or Zr could be checked. Other temperatures are nearly unchecked, and the cold values can be much lower still, as Si₃N₄'s was at 100 K.", "cautions": ["Some of these results are doubtful; see the notes after them."], "at_300_k_w_per_m_k": 1.03, "along_x_y_and_z_at_300_k_w_per_m_k": [1.03, 1.09, 0.957], "by_temperature_w_per_m_k": {"100 K": 0.476, "150 K": 0.685, "200 K": 0.838, "250 K": 0.947, "300 K": 1.03, "400 K": 1.12, "500 K": 1.18, "600 K": 1.21}, "notes_on_the_results": {"cautions": ["In this cell, some interpolated modes away from Γ are imaginary, and are left out.", "In this cell, halving or doubling the Gaussian changes the value at 100 K by 12%."]}}, "dielectric_response": {"method": "Perturbation theory in r²SCAN+rVV10 by our DFT code, on a shifted 2×2×2 mesh, with the ions' part from the harmonic modes at Γ. One soft mode can dominate that part in a cell.", "known_error": "These weren't themselves checked against measurements. In 356 oxide cells both constants were a median 2% above those of a method in VASP, whose static constant erred by about 25% against measured oxides. That one was 1.6 to 1.8 times too high for five of nine films with much La or Zr, and only 0.4 to 0.6 of the four highest measured constants, those of Nb₂O₅, SrTa₂O₆, LaLuO₃ and a bismuth borate.", "electronic_dielectric_constant": 5.22, "static_dielectric_constant": 35.7, "mean_born_charges_e": {"La": 4.61, "Nb": 6.03, "O": -2.61, "Ti": 5.23}}, "run_times": ["r²SCAN+rVV10 relaxation, perturbation theory with a field and Allen–Feldman sums in our DFT code (97 atoms): 569 s on 16 vCPUs (AMD EPYC)."]}